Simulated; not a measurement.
{"formula": "TlAc2InO6", "space_group": "P2_1/c", "property": "relaxed structure and formation energy", "method": {"name": "r²SCAN", "program": "our DFT code", "known_error": "On oxides and halides in our tests, it missed measured formation enthalpies by 0.07 eV per atom and volumes by 1% on average."}, "notes": ["A learned potential took the relaxation's first steps, and DFT finished it. No distortion of lower symmetry was looked for, except any that an order of spins or orbitals brings, so the crystal may be unstable against one.", "The values with spin–orbit coupling rest on a further run, with no atom moved. All the others leave it out. In our tests on six compounds, our DFT code and VASP differed by 0.01 eV per atom on average in the coupling's effect on the formation energy.", "The hull is built from a list of measured and predicted phases of these elements, in the same method. Most of those were relaxed by a learned potential and then loosely by DFT, which in a few left the potential's cell as it was.", "Without spin–orbit coupling, which lowers free atoms of Tl, Pb, Bi and Po, the cohesive energy is too high.", "A label such as O1 counts that element's sites, in the structure's order.", "Our list of phases has no other structure of this formula, so none was compared.", "Actinium has no stable isotope, so this crystal is radioactive.", "The gap of an oxide of Zn, Cd, In or tetravalent Sn in r²SCAN is often half the real one."], "values": {"formation_energy_eV_per_atom": -2.503, "energy_above_hull_meV_per_atom": 3, "cohesive_energy_eV_per_atom": 5.36, "band_gap_eV": 1.84, "gap_is_direct": true, "least_direct_gap_eV": 1.84, "density_g_per_cm3": 9.4, "volume_Å3_per_atom": 15.35, "magnetic_order": "none", "formation_energy_with_spin_orbit_eV_per_atom": -2.49, "band_gap_with_spin_orbit_eV": 1.83, "least_direct_gap_with_spin_orbit_eV": 1.83, "dimensions_of_bonding": 3, "is_polar": false, "nearest_neighbours_Å": {"In–O": 2.17, "Tl–O": 2.27, "Ac–O": 2.48}, "neighbours": {"Tl": "6 O (4 at 2.27 and 2 at 2.28 Å) [TlO₆ octahedron]", "In": "6 O (4 at 2.17 and 2 at 2.19 Å) [InO₆ octahedron]", "Ac": "8 O at 2.48 to 3.03 Å [1 more O at 3.55 Å]", "O1": "1 In at 2.17 Å, 1 Tl at 2.28 Å and 3 Ac (1 at 2.51, 1 at 2.81 and 1 at 3.01 Å)", "O2": "1 In at 2.19 Å, 1 Tl at 2.27 Å and 3 Ac (1 at 2.51, 1 at 2.79 and 1 at 3.03 Å)", "O3": "1 In at 2.17 Å, 1 Tl at 2.27 Å and 2 Ac at 2.48 and 2.58 Å"}, "shortest_distances_of_other_pairs_Å": {"Tl–Ac": 3.46, "In–Ac": 3.46}, "lowest_mixture_of_other_formulas": [{"formula": "AcInO3", "space_group": "Pnma", "share_of_atoms": 0.5, "formation_energy_eV_per_atom": -2.79, "structure_is_by_analogy": true}, {"formula": "Tl5Ac3O12", "space_group": "Ia-3d", "share_of_atoms": 0.333, "formation_energy_eV_per_atom": -1.868, "structure_is_from": "Alexandria"}, {"formula": "TlAc3O6", "space_group": "Cmc2_1", "share_of_atoms": 0.167, "formation_energy_eV_per_atom": -2.934, "structure_is_from": "Alexandria"}], "energy_above_that_mixture_meV_per_atom": 3}, "structure": {"cell": {"a": 5.916, "b": 6.133, "c": 10.323, "beta": 124.96}, "sites": [["Tl", "2a", 0, 0, 0], ["In", "2d", 0.5, 0, 0.5], ["Ac", "4e", 0.2355, 0.0537, 0.7496], ["O", "4e", 0.1492, 0.1943, 0.4454], ["O", "4e", 0.2493, 0.706, 0.4419], ["O", "4e", 0.3623, 0.0418, 0.2562]], "relaxed_in": "r²SCAN", "before_relaxation": {"source": "a calculated one from the Alexandria database", "space_group": "P2_1/c", "cell": {"a": 5.951, "b": 6.208, "c": 10.409, "beta": 124.78}, "sites": [["Tl", "2a", 0, 0, 0], ["In", "2d", 0.5, 0, 0.5], ["Ac", "4e", 0.2335, 0.0573, 0.7493], ["O", "4e", 0.144, 0.1922, 0.4423], ["O", "4e", 0.247, 0.7044, 0.4379], ["O", "4e", 0.37, 0.0473, 0.2566]]}}, "notes_on_the_results": {"notes": ["Through its 6 O, Tl shares faces with 2 Ac, edges with 4 Ac, and corners with 6 In and 2 Ac. Through its 6 O, In shares faces with 2 Ac, edges with 4 Ac, and corners with 6 Tl and 2 Ac. Through its 8 O, Ac shares faces with 1 Tl and 1 In, edges with 2 Tl, 2 In and 4 Ac, and corners with 1 Tl, 1 In and 6 Ac.", "The formation energy is relative to hcp Tl, tetragonal In, fcc Ac and O₂ molecules.", "No moments survive from a start with parallel spins.", "The band gap is direct, at Γ."]}, "run_times": {"relaxation_and_ground_state": ["The learned potential PET-MAD, first guess at the structure, which DFT may not use (20 atoms): 14 s on 4 vCPUs (AMD EPYC).", "Our DFT code, r²SCAN single point, 2 runs (20 atoms): 18 s (24 k-points) and 77 s (36 k-points, spin-polarised) on 4 vCPUs (Intel Xeon).", "Our DFT code, r²SCAN single point (20 atoms, 126 k-points): 19 s on 16 vCPUs (Intel Xeon).", "Our DFT code, r²SCAN relaxation (20 atoms, 36 k-points, 7 steps): 2.0 min on 16 vCPUs (Intel Xeon).", "Our DFT code, r²SCAN single point with band energies (20 atoms, 36 k-points, bands at 96 k-points): 41 s on 16 vCPUs (Intel Xeon).", "Our DFT code, r²SCAN single point with band energies (20 atoms, 36 k-points, bands at 20 k-points): 38 s on 4 vCPUs (Intel Xeon).", "Our DFT code, r²SCAN+SOC single point with band energies (20 atoms, 24 k-points, bands at 12 k-points): 1.9 min on 16 vCPUs (Intel Xeon).", "Together these used 88 vCPU-minutes."]}}